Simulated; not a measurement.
{"formula": "CaCo2Ga3", "space_group": "Cmcm", "property": "surface energy and work function", "of": {"face": "(1 1 0)", "termination": "half a plane of Ga, with half a plane of Ga at 0.44 Å and Ca at 1.24 Å beneath it as cut"}, "method": {"name": "r²SCAN on a slab", "program": "dft", "known_error": "In our r²SCAN tests on four faces of Fe and Ni, work functions were 0.25 to 1.0 eV too low, and Fe's mean surface energy matched measurement; other magnets' are untested."}, "notes": ["The slab was started in the crystal's magnetic order, and no other was tried at the face.", "The surface stress is rough: in our test on one face of a metal, it went from 0.8 to 1.9 N/m with the mesh and the thickness.", "The moments are sizes, for each element's outermost atoms, however deep those lie. Each is within a sphere whose radius is about 0.4 of its atom's shortest bond, so a change in that bond at the face changes the value by that alone.", "The cut isn't flat, but goes round some atoms.", "The cut breaks 19.1 Ca–Ga (3.15 to 3.68 Å), 12.7 Ca–Co (3.34 Å), 12.7 Co–Ga (2.40 to 2.54 Å), 6.4 Ca–Ca (3.62 Å) and 3.2 Ga–Ga (2.57 Å) bonds per nm², for the two new faces together.", "The slab is bare and stoichiometric. A learned potential (PET-OMat) chose its cut and starting positions, from which r²SCAN relaxed it. A reconstruction may have been missed, and no other thickness was tried.", "The remaining notes are on the crystal's structure and ground state.", "r²SCAN puts the magnetic metals Cr, Fe and Co too low in energy beside many of their compounds, so one that has been made can seem unstable, most of all where that element is among its competing phases.", "r²SCAN can give a metal moments that are too large, or that the real one lacks, and can choose the wrong order."], "structure": {"cell": {"a": 9.813, "b": 8.093, "c": 4.949}, "sites": [["Ca", "4c", 0, 0.1635, 0.25], ["Co", "8e", 0.2862, 0, 0], ["Ga", "4c", 0, 0.5574, 0.25], ["Ga", "8g", 0.1922, 0.7724, 0.25]], "relaxed_in": "r²SCAN", "starting_structure": "a calculated one from the Materials Project", "slab": {"atoms": 48, "thickness_A": 12.5, "surface_cell": {"a": 4.95, "b": 12.72, "gamma": 90.0}}}, "values": {"surface_energy_J_per_m2": 1.25, "work_function_eV": 3.59, "tensile_surface_stress_averaged_over_directions_N_per_m": 0.8, "outer_atoms_move_out_from_slab_middle_A": {"Ga": -0.12}, "moment_within_spheres_of_topmost_atoms_μB": {"Co": 1.57}, "their_moment_within_spheres_in_the_crystal_μB": {"Co": 1.46}}, "ground_state": {"method": "r²SCAN", "program": "dft", "energy_above_hull_meV_per_atom": 25, "magnetic_order": "antiferromagnetic"}, "notes_on_the_results": {"notes": ["Another cut of this face gives 1.35 J/m²."]}, "run_times": {"this_property": ["The learned potential PET-OMat, first guess at the structure, which DFT may not use (24 atoms): 13 s on 4 vCPUs (AMD EPYC).", "The learned potential PET-OMat, screening and relaxations of candidate slabs, 4 runs: from 10 s (at most 101 atoms) to 6.1 min (at most 96 atoms, 9 faces) on 16 vCPUs (AMD EPYC), summing to 10 min.", "r²SCAN relaxation in a fixed cell, 6 runs (spin-polarised, cell with vacuum): from 1.7 min (48 atoms, 24 k-points, 5 steps) to 5.0 min (72 atoms, 20 k-points, 7 steps) on 16 vCPUs (AMD EPYC), summing to 21 min.", "r²SCAN single point, 9 runs (spin-polarised): from 73 s (24 atoms, 539 k-points) to 6.0 min (72 atoms, 42 k-points, cell with vacuum) on 16 vCPUs (AMD EPYC), summing to 30 min.", "Together these used 16 vCPU-hours.", "These runs were for 6 cuts of its faces together."]}}